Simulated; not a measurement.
{"conductor": "CoSi2 (fluorite)", "boundary": "Σ9 (221)[1-10] symmetric tilt boundary", "disorientation_deg": 38.9, "guest": "O as an interstitial", "series": ["The resistance that guests add to the Σ9 (221)[1-10] symmetric tilt boundary of CoSi2 (fluorite)", "The resistance that O adds to conductors' grain boundaries"], "method": "Landauer transmission at zero bias between two semi-infinite perfect crystals, from plane-wave PAW DFT in our DFT code, in r²SCAN, PBEsol and LAK (the meta-GGA of Lebeda, Aschebrock and Kümmel), all on one structure. The junction's potential comes from a slab of 499 atoms, with about 15 Å or more of each crystal, k-points that span 38 Å or more, a Gaussian smearing of 0.1 eV and no search for lower electronic states. Each crystal's potential comes from a bulk run of its own. The plane waves fade out smoothly around 540 eV in r²SCAN, 510 eV in PBEsol and 570 eV in LAK. The conductance per area, G, is averaged over the electrons' energies at 300 K, with the atoms at rest, and is summed over 176 inequivalent k-points in r²SCAN, which the program refined. With G₁ and G₂ the perfect crystals' ballistic conductances, the specific resistance is 1/G − (1/G₁ + 1/G₂)/2, a formula that takes the arriving electrons' directions to be randomised. 1 fΩ m² is 10⁻¹⁵ Ω m². Those sizes and methods are of the cell with 0.79 guests per nm². The clean boundary has the same cutoffs, in its own repeat.", "structure_found_by": "The clean boundary is flat, ordered and at 0 K. 718 trials on interatomic potentials, ranked by the learned potential PET-MAD, proposed its forms, at the crystal's own composition. r²SCAN relaxed the best in a periodic bicrystal, whose boundaries are about 12 Å apart, and this is the lowest that ended soundly, or the simplest that ties with it. It was then set between two perfect crystals at r²SCAN's lattice, which were held at the offset of that bicrystal's grains, and r²SCAN relaxed the 19 Å between them again, in a slab with about 7 Å or more of each. At 0.79 guests per nm², a learned potential proposed the guest's sites, r²SCAN relaxed 6 of them, and the lowest sound one was taken. Every cell was relaxed as a bicrystal with guests at one of its two boundaries, whose grains could part and slide, and then between perfect crystals as the clean one was. The guests are an ordered array, and not a random one. The dilute guest had no moment over 0.1 μB, so no cell has spin.", "tests": "On 15 ordered grain boundaries in 11 conductors, 25 Å of each crystal in the slab changed the resistance by at most 0.5%. Relaxing a region about 10 Å thicker around each of those boundaries changed its resistance by at most 2%. As a second code, SIESTA with TBtrans repeated 200 of our smaller ordered boundaries in PBEsol, on the same structures and by the same formula. Of those, 95 had a guest, and 183 were drawn at random. It gave no result on 2 more. Our DFT code's whole resistance differed from SIESTA's by a median 1.3%, and by at most 20%. In seven null tests, in which the guest was the host's own atom in a shaken supercell, the resistance came within 1.5% of the clean boundary's, and our margin for a real change is twice that. Without the refined run, what the guests add in the main method moved by a median 0.2% of the clean boundary's resistance, and by at most 3%, in 51 cells of 19 cases. A null test at copper's coherent twin was then 3.6% off, so without that run the margin is 7% at a boundary that reflects under a tenth.", "lab_check": "We found no usable measurement of what a known amount of an impurity adds to a boundary's resistance. On elemental metals' clean boundaries this method missed its lab check, as in earlier studies, since real polycrystals resisted up to several times as much.", "the_dilute_site": {"about": "In r²SCAN, PBEsol and RPBE, on r²SCAN's structures, scaled to each method's lattice, at a fixed length and at 0 K. A negative energy favours the boundary over the guest's lowest such site in the bulk. In 20 tests, twice the area moved such an energy by about 0.04 eV on average (3 to 6% of the mean size), and by 0.2 eV at most. The lab check above isn't of these energies.", "sort": "an added atom", "distance_from_the_boundary's_plane_A": 0.73, "segregation_energy_eV": {"r²SCAN": -1.18, "PBEsol": -1.23, "RPBE": -1.25}}, "by_coverage": [{"guests_per_nm2": 0.79, "guests'_spacing_along_their_rows_and_between_those_A": [11.3, 11.2], "doubts": ["Some of these results are doubtful; see the notes after them."], "results": {"r²SCAN": {"specific_resistance_fOhm_m2": 1.88, "conductance_per_fOhm_m2": 0.3212, "perfect_crystal's_ballistic_conductance_per_fOhm_m2": 0.812, "percent_of_channels_reflected": 60.5, "program's_estimate_of_the_k_sum's_error_in_the_conductance_percent": 0.8}, "PBEsol": {"specific_resistance_fOhm_m2": 1.79, "conductance_per_fOhm_m2": 0.3323, "perfect_crystal's_ballistic_conductance_per_fOhm_m2": 0.82, "percent_of_channels_reflected": 59.5, "program's_estimate_of_the_k_sum's_error_in_the_conductance_percent": 1.0}, "LAK": {"specific_resistance_fOhm_m2": 1.95, "conductance_per_fOhm_m2": 0.313, "perfect_crystal's_ballistic_conductance_per_fOhm_m2": 0.806, "percent_of_channels_reflected": 61.2, "program's_estimate_of_the_k_sum's_error_in_the_conductance_percent": 0.8}}, "clean_boundary's_specific_resistance_fOhm_m2": {"r²SCAN": 1.98, "PBEsol": 1.9, "LAK": 2.05}, "added_resistance_fOhm_m2": {"r²SCAN": -0.1, "PBEsol": -0.11, "LAK": -0.1}, "added_as_percent_of_the_clean": {"r²SCAN": -5, "PBEsol": -6, "LAK": -5}, "agreement": "All 3 methods with a value have it lower the resistance, by 5% to 6%.", "in_r²SCAN": {"guest's_neighbours_within_1.25_times_its_shortest_bonds_A": {"Si": [1.72, 1.75, 1.81]}, "widening_over_the_clean_boundary_A": 0.06, "grains'_slide_from_the_start_A": 0.06, "largest_change_in_a_distance_under_3.5_A_from_the_start_A": 0.03, "guest's_Bader_charge_e": -1.78}, "notes_on_the_results": {"doubts": ["In r²SCAN and PBEsol and LAK this cell or the clean one lacks the second, refined self-consistent run, so their difference is less sure."]}}], "the_boundary": {"about": "In r²SCAN, for the clean boundary in the periodic bicrystal. A bond joins unlike atoms within 2.88 Å. An atom is disturbed if its neighbours lie, as a root mean square, over a tenth of the shortest bond from their places in either grain.", "lattice_constants_A": [5.316, 5.316, 5.316], "energy_J_m2": 0.974, "excess_volume_A3_per_A2": 0.09, "repeat's_area_A2": 42.4, "the_boundary's_plane_is": "a glide plane", "disturbed_atoms_per_nm2": 51.9, "net_bonds_missing_per_nm2": 9.4, "shortest_distances_A": {"bicrystal": {"Co–Co": 2.78, "Co–Si": 2.17, "Si–Si": 2.36}, "bulk": {"Co–Co": 3.76, "Co–Si": 2.3, "Si–Si": 2.66}}}, "structure_at_0.79_guests_per_nm2": {"guest's_place_among_the_atoms_between_counted_from_0": 90, "repeat_in_the_plane_A": [[11.276, 0.0, 0.0], [0.0, 11.276, 0.0]], "lower_crystal": {"fills_the_heights_below_A": 2.925, "vectors_A": [[-3.7587, 0.0, 0.0], [0.0, -11.276, 0.0], [1.8793, 3.1322, 0.8859]], "atoms_A": [["Co", 0.947, 1.879, -0.398], ["Si", 0.947, 1.253, 1.817], ["Si", 0.947, 0.0, 6.247]]}, "atoms_between_A": [["Co", 8.464, 3.134, 3.154], ["Co", 4.708, 3.132, 3.142], ["Co", 0.944, 3.132, 3.142], ["Si", 6.586, 1.88, 3.591], ["Si", 2.826, 1.886, 3.569], ["Si", 10.342, 1.88, 3.591], ["Si", 4.707, 7.52, 3.596], ["Si", 0.944, 7.52, 3.596], ["Si", 8.464, 7.524, 3.597], ["Co", 10.337, 6.269, 4.032], ["Co", 6.59, 6.269, 4.032], ["Co", 2.826, 6.268, 4.031], ["Si", 8.464, 5.012, 4.494], ["Si", 4.709, 5.021, 4.461], ["Si", 0.943, 5.021, 4.461], ["Si", 6.584, 10.663, 4.485], ["Si", 2.826, 10.643, 4.472], ["Si", 10.343, 10.663, 4.485], ["Co", 0.942, 9.403, 4.911], ["Co", 8.464, 9.413, 4.91], ["Co", 4.71, 9.403, 4.911], ["Si", 10.338, 8.149, 5.366], ["Si", 6.589, 8.149, 5.366], ["Si", 2.826, 8.15, 5.359], ["Si", 8.464, 2.523, 5.378], ["Si", 4.711, 2.515, 5.356], ["Si", 0.94, 2.515, 5.356], ["Co", 2.826, 1.253, 5.77], ["Co", 10.341, 1.268, 5.819], ["Co", 6.586, 1.268, 5.819], ["Si", 0.943, 0.002, 6.249], ["Si", 4.708, 0.002, 6.249], ["Si", 8.464, 0.007, 6.26], ["Si", 6.599, 5.66, 6.249], ["Si", 10.328, 5.66, 6.249], ["Si", 2.826, 5.659, 6.249], ["Co", 0.929, 4.409, 6.679], ["Co", 4.722, 4.409, 6.678], ["Co", 8.463, 4.396, 6.734], ["Si", 2.826, 3.158, 7.036], ["Si", 0.938, 8.775, 7.121], ["Si", 4.713, 8.775, 7.121], ["Si", 8.464, 8.789, 7.12], ["Si", 6.588, 3.13, 7.157], ["Si", 10.339, 3.13, 7.157], ["Co", 2.825, 7.543, 7.587], ["Co", 6.599, 7.537, 7.59], ["Co", 10.328, 7.537, 7.59], ["Si", 2.826, 0.584, 7.966], ["Si", 4.712, 6.288, 8.016], ["Si", 0.939, 6.288, 8.016], ["Si", 6.587, 0.637, 8.033], ["Si", 10.34, 0.637, 8.033], ["Si", 8.463, 6.27, 8.077], ["Co", 0.942, 10.638, 8.467], ["Co", 4.709, 10.638, 8.467], ["Co", 8.464, 10.645, 8.471], ["Si", 4.719, 3.76, 8.862], ["Si", 0.931, 3.76, 8.863], ["Si", 8.463, 3.771, 8.93], ["Si", 2.825, 9.416, 8.934], ["Si", 6.585, 9.41, 8.936], ["Si", 10.342, 9.41, 8.936], ["Co", 2.825, 2.486, 9.196], ["Co", 6.581, 2.507, 9.425], ["Co", 10.345, 2.507, 9.424], ["Si", 4.685, 1.278, 9.762], ["Si", 0.965, 1.278, 9.763], ["Si", 6.603, 6.952, 9.771], ["Si", 10.324, 6.952, 9.771], ["Si", 2.825, 6.967, 9.776], ["Si", 8.463, 1.263, 9.795], ["Co", 4.719, 5.693, 10.224], ["Co", 0.931, 5.692, 10.224], ["Si", 2.825, 4.471, 10.268], ["Co", 8.463, 5.652, 10.359], ["Si", 6.559, 4.426, 10.485], ["Si", 10.367, 4.425, 10.485], ["Si", 8.464, 10.026, 10.671], ["Si", 4.702, 10.053, 10.682], ["Si", 0.949, 10.053, 10.682], ["Co", 2.826, 8.798, 11.216], ["Co", 6.577, 8.795, 11.222], ["Co", 10.35, 8.795, 11.222], ["Si", 2.825, 1.918, 11.465], ["Si", 4.695, 7.602, 11.459], ["Si", 0.956, 7.602, 11.46], ["Si", 8.464, 7.632, 11.48], ["Si", 10.344, 1.994, 11.733], ["Si", 6.583, 1.994, 11.734], ["O", 2.826, 3.694, 11.802], ["Co", 8.463, 0.624, 11.932], ["Co", 0.988, 0.7, 11.948], ["Co", 4.662, 0.7, 11.948], ["Si", 6.544, 10.762, 12.302], ["Si", 10.381, 10.762, 12.302], ["Si", 2.825, 10.733, 12.323], ["Si", 6.59, 4.975, 12.775], ["Si", 10.342, 4.975, 12.775], ["Si", 2.828, 4.923, 13.054], ["Co", 8.466, 6.17, 13.111], ["Co", 4.695, 6.152, 13.112], ["Co", 0.96, 6.153, 13.113], ["Si", 2.828, 7.513, 13.318], ["Si", 6.58, 7.493, 13.341], ["Si", 10.351, 7.493, 13.341], ["Si", 8.466, 1.935, 13.657], ["Si", 4.664, 1.95, 13.732], ["Si", 0.992, 1.95, 13.733], ["Co", 6.589, 3.079, 13.942], ["Co", 10.343, 3.079, 13.942], ["Si", 8.466, 4.32, 14.437], ["Si", 2.828, 9.864, 14.506], ["Si", 6.599, 9.885, 14.5], ["Si", 10.333, 9.886, 14.501], ["Si", 4.754, 4.331, 14.485], ["Si", 0.902, 4.331, 14.485], ["Co", 2.828, 3.097, 14.397], ["Co", 0.944, 11.132, 14.622], ["Co", 4.713, 11.132, 14.622], ["Co", 8.466, 11.165, 14.653], ["Si", 8.466, 6.784, 15.267], ["Si", 6.582, 1.175, 15.28], ["Si", 10.35, 1.175, 15.28], ["Si", 4.714, 6.779, 15.284], ["Si", 0.942, 6.779, 15.284], ["Si", 2.828, 1.062, 15.333], ["Co", 2.828, 8.02, 15.645], ["Co", 6.589, 8.031, 15.642], ["Co", 10.343, 8.031, 15.642], ["Si", 0.944, 9.292, 16.124], ["Si", 4.712, 9.292, 16.123], ["Si", 8.466, 9.3, 16.127], ["Si", 6.598, 3.674, 16.199], ["Si", 10.334, 3.674, 16.199], ["Si", 2.828, 3.752, 16.442], ["Co", 8.466, 4.917, 16.635], ["Co", 4.729, 4.928, 16.68], ["Co", 0.927, 4.928, 16.68], ["Si", 0.935, 0.495, 16.976], ["Si", 4.721, 0.495, 16.976], ["Si", 8.466, 0.504, 16.966], ["Si", 6.605, 6.192, 17.058], ["Si", 10.327, 6.192, 17.058], ["Si", 2.828, 6.205, 17.069], ["Co", 2.828, 1.733, 17.479], ["Co", 6.589, 1.749, 17.458], ["Co", 10.343, 1.749, 17.458], ["Si", 6.587, 8.66, 17.894], ["Si", 10.344, 8.66, 17.894], ["Si", 2.828, 8.657, 17.899], ["Si", 8.466, 3.015, 17.939], ["Si", 0.927, 3.002, 17.972], ["Si", 4.729, 3.002, 17.972], ["Co", 0.949, 9.921, 18.323], ["Co", 4.706, 9.921, 18.323], ["Co", 8.466, 9.925, 18.323], ["Si", 2.828, 11.153, 18.829], ["Si", 6.588, 11.167, 18.812], ["Si", 10.344, 11.167, 18.812], ["Si", 8.466, 5.547, 18.834], ["Si", 4.712, 5.558, 18.862], ["Si", 0.943, 5.558, 18.862], ["Co", 2.828, 6.814, 19.276], ["Co", 6.59, 6.815, 19.267], ["Co", 10.341, 6.815, 19.267], ["Si", 4.709, 8.063, 19.695], ["Si", 8.466, 8.065, 19.693], ["Si", 0.946, 8.063, 19.695], ["Si", 6.591, 2.393, 19.691], ["Si", 10.34, 2.393, 19.691], ["Si", 2.828, 2.394, 19.706], ["Co", 0.945, 3.654, 20.16], ["Co", 4.71, 3.654, 20.16], ["Co", 8.466, 3.656, 20.147], ["Si", 2.828, 4.912, 20.585], ["Si", 6.589, 4.915, 20.582], ["Si", 10.342, 4.915, 20.582], ["Si", 4.709, 10.543, 20.565], ["Si", 8.465, 10.546, 20.565], ["Si", 0.946, 10.543, 20.565], ["Co", 10.345, 0.519, 21.025], ["Co", 2.828, 0.518, 21.028], ["Co", 6.586, 0.519, 21.025], ["Si", 0.946, 1.769, 21.468], ["Si", 4.709, 1.769, 21.468], ["Si", 8.465, 1.772, 21.466], ["Si", 2.827, 7.427, 21.487], ["Si", 6.587, 7.424, 21.483], ["Si", 10.343, 7.424, 21.483], ["Co", 8.465, 8.675, 21.914], ["Co", 0.946, 8.674, 21.916], ["Co", 4.708, 8.674, 21.916]], "upper_crystal": {"fills_the_heights_above_A": 22.136, "vectors_A": [[3.7587, 0.0, 0.0], [0.0, 11.276, 0.0], [-1.8793, -3.1322, 0.8859]], "atoms_A": [["Co", 6.586, 9.296, 12.17], ["Si", 6.586, 9.923, 14.384], ["Si", 6.586, 11.176, 18.814]]}}, "run_times": ["r²SCAN relaxation between two leads, in our DFT code (112 atoms): 14 s on one H200.", "r²SCAN relaxation of a bicrystal and its third vector, in our DFT code, 2 runs (252 to 253 atoms): 89 to 232 s each on 32 vCPUs (AMD EPYC).", "r²SCAN relaxation between two leads, in our DFT code (337 atoms): 1,401 s on 32 vCPUs (AMD EPYC).", "r²SCAN transmission in our DFT code (499 atoms): 1,773 s on one H100.", "PBEsol transmission in our DFT code (499 atoms): 701 s on one H100.", "LAK transmission in our DFT code (499 atoms): 2,338 s on one H100.", "r²SCAN transmission in our DFT code (166 atoms): 1,063 s on 32 vCPUs (Intel Xeon).", "PBEsol transmission in our DFT code (166 atoms): 969 s on 32 vCPUs (Intel Xeon).", "LAK transmission in our DFT code (166 atoms): 1,229 s on 32 vCPUs (AMD EPYC 9755)."]}